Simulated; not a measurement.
{"series": "H on P's site in InP, at each charge, as a scatterer of heat", "what_changes": "the charge", "about": "These values are gathered from the members' own records, and the series may have further members that aren't given here. A pair of members is compared in the methods that have both. The methods disagree on it if two put it in opposite orders, each by more than any stated margin, and it's otherwise too close to tell if one is within that margin. Signs are counted likewise. A percentage is null where the mean size is within the margin. Agreement between methods doesn't show that they're right.", "quantities": [{"quantity": "the thermal resistivity that 1e20 defects per cm³ add at 300 K, in m K/kW", "methods_and_checks": ["Each value is from VASP's force constants in that method, our T-matrix for one defect, and phono3py's Boltzmann equation, with our own sum over the three lowest branches. HSE06 and PBEsol take part of their force constants from r²SCAN, so the three aren't independent. Scattering by free carriers is left out, and for dopants that give them the measured added resistivity is typically four times r²SCAN's. For other impurities r²SCAN's is typically off by a factor of 1.6, either way. Both missed our pass mark of 1.5. Defects nearly always lower the conductivity, so the tally of signs says little here."], "members": [{"member": "a charge of +2", "note": "In r²SCAN the guest has moved 0.9 Å off the site of the P that it replaces, so it isn't a plain substitution.", "r²SCAN": 49.4, "HSE06": 46.6, "PBEsol": 55.2}, {"member": "a charge of 0", "note": "In r²SCAN the guest has moved 1.4 Å off the site of the P that it replaces, so it isn't a plain substitution, and is more like an interstitial beside a vacancy.", "r²SCAN": 40.5, "HSE06": 39.6, "PBEsol": 43.5}], "agreement": {"all methods": {"on_each_member's_sign": {"agree": 2, "disagree": 0}, "on_each_pair's_order": {"agree": 1, "disagree": 0}}, "HSE06 against r²SCAN": {"on_each_member's_sign": {"agree": 2, "disagree": 0}, "on_each_pair's_order": {"agree": 1, "disagree": 0}, "mean_difference": -1.85, "mean_absolute_difference_as_percent_of_the_mean_size": 4.1, "mean_absolute_difference_in_changes_between_members_as_percent_of_their_mean_size": 21.3}, "PBEsol against r²SCAN": {"on_each_member's_sign": {"agree": 2, "disagree": 0}, "on_each_pair's_order": {"agree": 1, "disagree": 0}, "mean_difference": 4.4, "mean_absolute_difference_as_percent_of_the_mean_size": 9.8, "mean_absolute_difference_in_changes_between_members_as_percent_of_their_mean_size": 31.5}}}, {"quantity": "the fall in the conductivity, as a mean over directions, at 300 K with 1e20 defects per cm³, in per cent", "methods_and_checks": ["Each value is from VASP's force constants in that method, our T-matrix for one defect, and phono3py's Boltzmann equation, with our own sum over the three lowest branches. HSE06 and PBEsol take part of their force constants from r²SCAN, so the three aren't independent. Scattering by free carriers is left out, and for dopants that give them the measured added resistivity is typically four times r²SCAN's. For other impurities r²SCAN's is typically off by a factor of 1.6, either way. Both missed our pass mark of 1.5. Defects nearly always lower the conductivity, so the tally of signs says little here."], "members": [{"member": "a charge of +2", "note": "In r²SCAN the guest has moved 0.9 Å off the site of the P that it replaces, so it isn't a plain substitution.", "r²SCAN": 75.8, "HSE06": 76.6, "PBEsol": 74.3}, {"member": "a charge of 0", "note": "In r²SCAN the guest has moved 1.4 Å off the site of the P that it replaces, so it isn't a plain substitution, and is more like an interstitial beside a vacancy.", "r²SCAN": 72.0, "HSE06": 73.5, "PBEsol": 69.5}], "agreement": {"margin": 1.0, "all methods": {"on_each_member's_sign": {"agree": 2, "disagree": 0}, "on_each_pair's_order": {"agree": 1, "disagree": 0}}, "HSE06 against r²SCAN": {"on_each_member's_sign": {"agree": 2, "disagree": 0}, "on_each_pair's_order": {"agree": 1, "disagree": 0}, "mean_difference": 1.15, "mean_absolute_difference_as_percent_of_the_mean_size": 1.6, "mean_absolute_difference_in_changes_between_members_as_percent_of_their_mean_size": 18.4}, "PBEsol against r²SCAN": {"on_each_member's_sign": {"agree": 2, "disagree": 0}, "on_each_pair's_order": {"agree": 1, "disagree": 0}, "mean_difference": -2.0, "mean_absolute_difference_as_percent_of_the_mean_size": 2.7, "mean_absolute_difference_in_changes_between_members_as_percent_of_their_mean_size": 26.3}}}, {"quantity": "the guest's mean stiffness against being moved alone, as a change in per cent from that of the atom that it replaces", "methods_and_checks": ["Each value is from VASP's force constants in that method, our T-matrix for one defect, and phono3py's Boltzmann equation, with our own sum over the three lowest branches. HSE06 and PBEsol take part of their force constants from r²SCAN, so the three aren't independent. Scattering by free carriers is left out, and for dopants that give them the measured added resistivity is typically four times r²SCAN's. For other impurities r²SCAN's is typically off by a factor of 1.6, either way. Both missed our pass mark of 1.5."], "members": [{"member": "a charge of +2", "note": "In r²SCAN the guest has moved 0.9 Å off the site of the P that it replaces, so it isn't a plain substitution.", "r²SCAN": -84.0, "HSE06": -85.0, "PBEsol": -84.0}, {"member": "a charge of 0", "note": "In r²SCAN the guest has moved 1.4 Å off the site of the P that it replaces, so it isn't a plain substitution, and is more like an interstitial beside a vacancy.", "r²SCAN": -79.0, "HSE06": -81.0, "PBEsol": -79.0}], "agreement": {"margin": 2.0, "all methods": {"on_each_member's_sign": {"agree": 2, "disagree": 0}, "on_each_pair's_order": {"agree": 1, "disagree": 0}}, "HSE06 against r²SCAN": {"on_each_member's_sign": {"agree": 2, "disagree": 0}, "on_each_pair's_order": {"agree": 1, "disagree": 0}, "mean_difference": -1.5, "mean_absolute_difference_as_percent_of_the_mean_size": 1.8, "mean_absolute_difference_in_changes_between_members_as_percent_of_their_mean_size": 20.0}, "PBEsol against r²SCAN": {"on_each_member's_sign": {"agree": 2, "disagree": 0}, "on_each_pair's_order": {"agree": 1, "disagree": 0}, "mean_difference": 0.0, "mean_absolute_difference_as_percent_of_the_mean_size": 0.0, "mean_absolute_difference_in_changes_between_members_as_percent_of_their_mean_size": 0.0}}}]}